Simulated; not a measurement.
{"formula": "ScMg2In", "space_group": "Amm2", "property": "Bader charges", "method": {"name": "r²SCAN, with Bader's analysis of the density", "program": "our DFT code", "known_error": "In our tests on over 100 crystals, our DFT code's and VASP's mean charges of an element differed by 0.01 e in the median, and by about 0.3 e at most, in perchlorates, where our DFT code's match a calculation with all the electrons."}, "notes": ["A Bader charge is not an oxidation state: in a salt it's usually smaller, and in an alloy it also counts how the atoms share the space.", "Our own script averages the atoms' charges, and gives any maximum of the density on a bond between two like atoms of a non-metal or metalloid to those atoms.", "Electrons between the atoms, as in an electride, count as an atom's unless the density has a maximum there."], "caution": "Some of these results are doubtful; see the notes after them.", "values": {"mean_charges_e": {"Sc": null, "Mg": null, "In": -2.33}, "mean_basin_volumes_Å3": {"Sc": 15.5, "Mg": 12.3, "In": 42.3}, "electrons_outside_the_atoms_per_formula_unit": null}, "structure": {"cell": {"a": 4.968, "b": 6.708, "c": 10.613}, "sites": [["Sc", "2a", 0, 0, 0], ["Sc", "2b", 0.5, 0, 0.2985], ["Mg", "2a", 0, 0, 0.4829], ["Mg", "2b", 0.5, 0, 0.8122], ["Mg", "4d", 0, 0.2383, 0.7417], ["In", "4e", 0.5, 0.2413, 0.5556]], "relaxed_in": "r²SCAN", "starting_structure": "a calculated one from the Open Quantum Materials Database"}, "ground_state": {"method": "r²SCAN", "program": "our DFT code", "energy_above_hull_meV_per_atom": 55, "magnetic_order": "none"}, "notes_on_the_results": {"notes": ["The density has maxima away from the nuclei, whose 0.65 electrons per formula unit belong to no atom.", "Some are so faint that a small change of the density could remove them. Sc has +1.16 e with them and about +0.95 without and Mg has +0.91 e with them and about +0.69 without, so these charges are not settled.", "The basins leave out 7% of the cell, where the density is under 0.001 electrons per bohr³ or belongs to no atom.", "The remaining notes are on the crystal's structure and ground state.", "The crystal lies 55 meV per atom above another structure of this formula, one from Alexandria in space group P4/mmm."]}, "run_times": {"this_property": ["Our DFT code, r²SCAN single point with Bader charges (8 atoms, 480 k-points): 57 s on 4 vCPUs (Intel Xeon)."]}}